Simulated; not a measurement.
{"formula": "ZrAuGa", "space_group": "P-6m2", "property": "phonon-limited electrical resistivity", "method": {"name": "Harmonic phonons and their coupling to the electrons by linear response in PBEsol, with spin–orbit coupling, and then the Boltzmann equation, whose result our own script scales to the converged plasma energy", "program": "dft", "known_error": "In our tests on 16 heavy metals it gave 0.6 to 1.3 times the measured resistivities, and typically 0.85 times."}, "notes": ["The mesh of phonons stands for a supercell 13 Å wide. The electrons' smearing of 0.4 eV, with which the phonons were calculated, can hide a weak charge-density wave. For the sums over the Fermi surface, the phonons and their coupling were interpolated onto a much denser mesh.", "The resistivity that is given without an axis is the inverse of the conductivity's mean over directions, the mean free path is a mean too, and the plasma energy a root mean square.", "The wire is a square one along the best of three directions at right angles, whose walls scatter every electron diffusely. Wires in other directions may differ: in our two tests on cubic metals, they gave up to 7% more in NiAl, and about twice as much in ReO₃.", "In our tests on 19 superconductors, which were without spin–orbit coupling, λ in PBEsol missed the value inferred from experiment by a factor of 1.4 on average.", "It's in PBEsol since the DFT code's linear response in r²SCAN doesn't take spin–orbit coupling."], "caution": "Some of these results are doubtful; see the notes after them.", "values": {"resistivity_300K_microohm_cm": 51, "resistivity_by_axis_300K_microohm_cm": {"a": 44, "c": 77}, "resistivity_rise_300K_percent_per_K": 0.35, "resistivity_77K_microohm_cm": 9.5, "resistivity_of_8nm_wire_along_best_of_three_axes_300K_microohm_cm": 89, "current_weighted_mean_free_path_300K_nm": 9.6, "drude_lifetime_300K_fs": 16, "electronic_thermal_conductivity_by_wiedemann_franz_300K_W_per_m_K": 14, "plasma_energy_eV": 2.5, "plasma_energy_by_axis_eV": {"a": 2.6, "c": 2.2}, "root_mean_square_fermi_speed_1e6_m_per_s": 0.33, "states_of_both_spins_at_fermi_level_per_eV_per_atom": 0.37, "electron_phonon_coupling_lambda": 0.29, "transport_electron_phonon_coupling": 0.28, "phonon_energy_below_which_half_of_the_transport_coupling_lies_meV": 12, "phonon_energy_below_which_half_of_the_resistivity_at_77K_lies_meV": 12}, "structure": {"cell": {"a": 4.344, "c": 6.795}, "sites": [["Zr", "1a", 0, 0, 0], ["Zr", "1b", 0, 0, 0.5], ["Au", "2h", "1/3", "2/3", 0.2119], ["Ga", "2i", "2/3", "1/3", 0.2888]], "relaxed_in": "r²SCAN", "starting_structure": "a calculated one from the Materials Project"}, "ground_state": {"method": "r²SCAN", "program": "dft", "energy_above_hull_meV_per_atom": 0, "magnetic_order": "none"}, "notes_on_the_results": {"notes": ["The values aren't for the structure given, but for the one to which it relaxes again in PBEsol without spin–orbit coupling, where its volume is 2.4% smaller.", "In μΩ cm, the resistivity is 1207 times the transport coupling, λ_tr, over the square of the plasma energy in eV, times 0.97 for how fully 300 K excites the phonons, and times 0.96 for the rest: the current favours the states that scatter least, and the bands change within kT of the Fermi level. The rise with temperature and the value at 77 K are by Ziman's formula, which at 77 K lay 10 to 80% above the full Boltzmann equation in our tests.", "The mean free path isn't scaled to the converged plasma energy, and its convergence with the mesh for the Fermi surface wasn't checked. With an eighth of the points on the mesh for the Fermi surface, the resistivity comes out within 1%, and changes by up to 5% along single directions, and the wire's differs by 6%. The full mesh's density of states is within 3% of the converged one. The phonons' own mesh wasn't refined. At q = (0.5, 0, 0) and q = (0.5, 0, 0.5) in the reciprocal axes of the cell that is given, where a distortion would double the primitive cell, the phonons are merely interpolated, so an instability there could be missed.", "The remaining notes are on the crystal's structure and ground state.", "Learned potentials relaxed some other structures of this formula and put them higher, and DFT didn't calculate them, so one may still be lower."]}, "run_times": {"this_property": ["PBEsol single point, 2 runs (6 atoms): 6 s (108 k-points) and 16 s (1,152 k-points) on 4 vCPUs (AMD EPYC).", "PBEsol relaxation (6 atoms, 486 k-points, 6 steps): 21 s on 4 vCPUs (AMD EPYC).", "PBEsol+SOC DFPT electron–phonon coupling with its ground state, Boltzmann resistivity and Eliashberg equations (6 atoms, 486 k-points, 18-point q-mesh, 9,216-point fine k- and q-mesh): 84 min on 60 vCPUs (Intel Xeon).", "Together these used 84 vCPU-hours."]}}